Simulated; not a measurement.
{"formula": "Sr2PtZn3", "space_group": "Fmmm", "property": "orbital make-up of the electronic states", "method": {"name": "r²SCAN, with Löwdin's projections of the states", "program": "our DFT code", "known_error": "In our tests on 61 crystals, our DFT code and VASP agreed within 0.05 eV on a centre and 1 point on a share nine times in ten, but another choice of orbitals often changes a share by 10 to 60% of itself, and typically moves a centre by 0.1 eV, or by 0.3 for an early metal's d and 0.7 for a metal's p."}, "notes": ["Our DFT code projects the states on free atoms' orbitals, made orthogonal by Löwdin's method, and our own script averages over energy, so counts and shares are approximate.", "A shell's centre is the mean energy of the middle 80% of its filled states, over all its element's atoms, and its marks are the means around their 10% and 90% points. Its count includes its share of the bonds, so a formally empty shell has one too.", "In our tests against measurement (in arXiv:1505.05245 and arXiv:2007.11150), r²SCAN put the d states of Zn and Cd 1.6 to 3.2 eV too high.", "Energies are from the Fermi level, and states are counted down to −12 eV, or −17 for Zn 3d. A shell may have gaps between its marks, so its centre is a mean and needn't be a level. Weight in a distant band can pull a mark far out, and the centre too.", "Densities of states are of both spins, and are converged to about 5%, except beside narrow peaks and in dips. Those at the Fermi level are averaged over about 0.1 eV, so beside a steep edge they take in its tail.", "The empty d shell of Sr is projected on for the shares, and not for the counts.", "The d shell of Sr is wide enough to take in part of the neighbours' states, so its weight at the Fermi level can be too high.", "These states are calculated without spin–orbit coupling, which would split Pt 5d."], "caution": "Some of these results are doubtful; see the notes after them.", "structure": {"cell": {"a": 8.496, "b": 8.923, "c": 15.288}, "sites": [["Sr", "8f", 0.25, 0.25, 0.25], ["Sr", "8g", 0.2441, 0, 0], ["Pt", "8i", 0, 0, 0.1656], ["Zn", "8i", 0, 0, 0.331], ["Zn", "16m", 0, 0.2481, 0.0843]], "relaxed_in": "r²SCAN", "starting_structure": "a calculated one from the Alexandria database"}, "values": {"filled_shells": {"Pt 5d": {"electrons_per_atom": 9.5, "centre_eV": -2.87, "lower_mark_eV": -3.9, "upper_mark_eV": -2.1}, "Zn 3d": {"electrons_per_atom": 10.0, "centre_eV": -7.43, "lower_mark_eV": -7.7, "upper_mark_eV": -7.1}}, "states_at_the_fermi_level_per_eV_per_atom": 0.45, "mean_states_per_eV_per_atom_in_ranges_from_the_fermi_level": {"−1.5 to 0 eV": 0.38, "−0.3 to 0 eV": 0.54, "0 to 0.3 eV": 0.53, "0 to 1.5 eV": 0.62}, "shares_at_the_fermi_level_percent": {"Sr 4d": 39, "Pt 5d": 5, "Zn 3d": 1, "the rest": 55}, "states_at_the_fermi_level_per_eV_per_atom_of_its_element": {"Sr 4d": 0.53, "Pt 5d": 0.15, "Zn 3d": 0.006}}, "ground_state": {"method": "r²SCAN", "program": "our DFT code", "energy_above_hull_meV_per_atom": 23, "magnetic_order": "none"}, "notes_on_the_results": {"notes": ["Within 1.5 eV of the Fermi level the density of states, per eV and atom and averaged over about 0.1 eV, is highest (0.73) at +0.65 eV. Within 1.5 eV of the Fermi level it is lowest (0.26) at −1.00 eV.", "The rest of the states lies in shells that aren't named, such as most elements' outer s, or in no orbital, as between the atoms. At the Fermi level it is so large that the named shells are a poor description. Most metals' empty p shells aren't projected on, so their neighbours' counts and shares take in part of that weight."]}, "run_times": {"this_property": ["Our DFT code, r²SCAN single point with density of states, 2 runs (12 atoms, 6×6×6 k-mesh, 12×12×12 k-mesh for the density of states): 52 s each on 16 vCPUs (AMD EPYC).", "Of these, the runs added for the analysis of the shells (methods run: r²SCAN) used 14 vCPU-minutes.", "Of these, the runs added for the analysis of the Fermi level (methods run: r²SCAN) used 14 vCPU-minutes.", "A calculation may also rest on runs that weren't added for it."]}}